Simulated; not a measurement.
{"formula": "Tl2B12H12", "space_group": "Fm-3", "property": "band gap under pressure", "method": {"name": "r²SCAN, from cells of slightly less and more volume with the shape and atoms relaxed, at 0 K", "program": "dft", "known_error": "In our tests of r²SCAN on nine mostly stiff crystals without moments, the gap's dE/d ln V was on average 1.0 eV from the measured one and its dE/dP 7 meV per GPa, though a soft crystal's error per GPa can be many times that."}, "notes": ["The slopes leave out spin–orbit coupling, which can change them.", "The remaining notes are on the crystal's structure and ground state.", "The gap in r²SCAN is typically 20 to 30% too narrow, by our tests.", "With spin–orbit coupling a gap in r²SCAN is usually too narrow, so it needn't be nearer the real one than the gap without."], "caution": "Some of these results are doubtful; see the notes after them.", "values": {"gap_slope_with_pressure_meV_per_GPa": -100, "gap_slope_with_log_volume_eV": 1.53, "least_direct_gap_slope_with_log_volume_eV": null, "hydrostatic_bulk_modulus_GPa": 15.2}, "structure": {"cell": {"a": 10.707}, "sites": [["Tl", "8c", 0.25, 0.25, 0.25], ["B", "48h", 0, 0.0825, 0.1344], ["H", "48h", 0, 0.1399, 0.2306]], "relaxed_in": "r²SCAN", "starting_structure": "a calculated one from the Materials Project"}, "ground_state": {"method": "r²SCAN", "program": "dft", "energy_above_hull_meV_per_atom": 0, "band_gap_eV": 4.82, "band_gap_with_spin_orbit_eV": 4.15, "magnetic_order": "none"}, "notes_on_the_results": {"notes": ["With 2% less and more volume (steps of 0.02 in ln V), and the shape and atoms relaxed, the pressure changes by +0.33 and −0.28 GPa, which is a bulk modulus of 15.2 GPa.", "The r²SCAN gap changes by −33 meV when squeezed and by +28 meV when stretched, so dE/d ln V is 1.53 eV and dE/dP is −100.2 meV per GPa.", "The least direct gap changes by −13 meV when squeezed and by +5 meV when stretched. Those make no single slope. The squeezed side alone gives a dE/d ln V of 0.66 eV and the stretched side 0.26, and neither counts as a result."]}, "run_times": {"this_property": ["r²SCAN relaxation in a fixed cell, 3 runs (26 atoms, 5×5×5 k-mesh): from 8 s (1 step) to 10 s (4 steps) on 16 vCPUs (AMD EPYC), summing to 26 s.", "r²SCAN single point with band energies, 3 runs (26 atoms, 3×3×3 k-mesh, bands at 9 k-points): 7 s each on 4 vCPUs (AMD EPYC), summing to 21 s.", "Together these used 8.3 vCPU-minutes."]}}